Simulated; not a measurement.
{"formula": "Hf2Ni2Cu", "space_group": "Immm", "property": "electric field gradients and quadrupole couplings", "method": {"name": "r²SCAN", "program": "our DFT code", "known_error": "In our tests on 74 crystals, 83 quadrupole couplings of various elements lay typically 10% from the measured ones, and within 25% four times in five, though small ones can be far off."}, "notes": ["The gradients are for atoms at rest. Vzz is the tensor's principal value of largest size. A coupling is the size of eQVzz/h, for the isotope's tabulated quadrupole moment Q (Stone, IAEA, INDC(NDS)-0833, 2021).", "Spin–orbit coupling is left out, which can move the gradients at and beside Hf. In our tests it moved some heavy elements' by next to nothing, and Bi's in Bi₂Se₃ by over half.", "The gradient at Ni is less sure than the known error says. In our repeats of gradients over 0.3 × 10²¹ V/m² that passed our other checks, our DFT code's and VASP's sizes differed by over a quarter at 17 of 48 sites of Ni and 12 of 44 of Ir, against 4% of all others."], "caution": "Some of these results are doubtful; see the notes after them.", "structure": {"cell": {"a": 3.982, "b": 5.076, "c": 7.448}, "sites": [["Hf", "4i", 0, 0, 0.2978], ["Ni", "4g", 0, 0.2693, 0], ["Cu", "2b", 0, 0.5, 0.5]], "relaxed_in": "r²SCAN", "starting_structure": "a calculated one from the Alexandria database"}, "values": {"sites": {"Hf": {"Vzz_1e21_V_per_m2": -2.44, "asymmetry": 0.24, "isotope": "177Hf", "quadrupole_coupling_size_MHz": 199, "highest_NQR_line_MHz": 42.4}, "Ni": {"Vzz_1e21_V_per_m2": 4.78, "asymmetry": 0.38, "isotope": "61Ni", "quadrupole_coupling_size_MHz": 18.7, "highest_NQR_line_MHz": 9.57}, "Cu": {"Vzz_1e21_V_per_m2": 6.58, "asymmetry": 0.84, "Vzz_axis": "along c", "isotope": "63Cu", "quadrupole_coupling_size_MHz": 35.0, "highest_NQR_line_MHz": 19.5}}}, "ground_state": {"method": "r²SCAN", "program": "our DFT code", "energy_above_hull_meV_per_atom": 54, "magnetic_order": "none"}, "notes_on_the_results": {"notes": ["By Löwdin's projections, Cu's d orbitals hold 9.67 electrons, and dxy + dx²−y² − (dxz + dyz)/2 − dz² is −0.02, with z along the axis of Vzz. These counts move charge from anions to cations, so they compare only between sites with like neighbours, and to about 0.03 electron. A positive imbalance makes Vzz more positive, but uneven p orbitals, which aren't counted, often outweigh it.", "At Hf and Ni, a coarser mesh of k-points may change the gradient by up to a quarter, or by 0.04 × 10²¹ V/m² where it is small.", "Where the asymmetry is near 1, Vzz's sign and axis say little."]}, "run_times": {"this_property": ["Our DFT code, r²SCAN single point with electric field gradients (5 atoms, 6,144 k-points): 25 s on 16 vCPUs (AMD EPYC).", "Our DFT code, r²SCAN single point with electric field gradients (5 atoms, 3,072 k-points): 45 s on 4 vCPUs (AMD EPYC).", "Our DFT code, r²SCAN single point (5 atoms, 1,200 k-points): 31 s on 4 vCPUs (Intel Xeon).", "Together these used 12 vCPU-minutes."]}}